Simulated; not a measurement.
{"formula": "Na3Bi2ScS6", "space_group": "C2/m", "property": "spin–orbit splittings at the band edges", "method": {"name": "r²SCAN with spin–orbit coupling", "program": "dft", "known_error": "In our tests on 11 semiconductors with no atom heavier than tellurium, r²SCAN's split-off energies were typically 5% under the measured ones (in Carrier and Wei, arXiv:cond-mat/0403409), while its gaps are usually too narrow, and its spin splittings have had only one test against measurement (Sakano et al., arXiv:1205.3005)."}, "notes": ["The bands, and so the gap, were made self-consistent with spin–orbit coupling, with no atom moved.", "The crystal has an inversion, which with time reversal keeps every level twofold, so no band's spins are split.", "Coordinates of k are in the reciprocal axes of the conventional cell.", "The remaining notes are on the crystal's structure and ground state.", "Without spin–orbit coupling, the gap in r²SCAN of a compound of Pb, Bi or Po can be far wider than the real one, as it is in PbTe and Bi₂Te₃.", "With spin–orbit coupling a gap in r²SCAN is usually too narrow, so it needn't be nearer the real one than the gap without."], "values": {"r²SCAN_gap_without_the_coupling_eV": 2.24, "r²SCAN_gap_with_the_coupling_eV": 1.68, "valence_top_at": "zone-boundary point k = (0, 1, 0)", "conduction_bottom_at": "near k = (0, 0, 0.25)", "valence_spin_splitting_meV": 0, "valence_spin_splitting_coefficient_α_eV_Å": 0, "conduction_spin_splitting_meV": 0, "conduction_spin_splitting_coefficient_α_eV_Å": 0}, "structure": {"cell": {"a": 6.874, "b": 11.914, "c": 7.035, "beta": 109.12}, "sites": [["Na", "2a", 0, 0, 0], ["Na", "4g", 0, 0.3289, 0], ["Bi", "4h", 0, 0.166, 0.5], ["Sc", "2d", 0, 0.5, 0.5], ["S", "4i", 0.2637, 0, 0.7285], ["S", "8j", 0.2334, 0.3435, 0.7297]], "relaxed_in": "r²SCAN", "starting_structure": "a calculated one from the Alexandria database"}, "ground_state": {"method": "r²SCAN", "program": "dft", "energy_above_hull_meV_per_atom": 10, "magnetic_order": "none"}, "notes_on_the_results": {"notes": ["Without the coupling, the conduction edge at Γ has three levels within 666 meV. With it, the second pair of levels there lies 948 meV higher than the first, and the third 1.20 eV higher. The closest fit to one threefold level has a split-off energy of 884 meV. That doesn't count as a value, since levels so far apart may be unrelated, and fit by chance.", "Without the coupling, the valence edge isn't a threefold level that lies clear of the other bands, so it gets no split-off energy."]}, "run_times": {"this_property": ["r²SCAN+SOC single point with band energies (12 atoms, 36 k-points, with a search for the band edges over many further k-points): 22 s on 16 vCPUs (Intel Xeon)."]}}